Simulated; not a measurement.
{"material": "Be on H-terminated diamond(110)", "family": "contacts to diamond", "design": {"semiconductor": "diamond", "face": "(110)", "contact": "Be", "termination": "H"}, "name": "Be on H-terminated diamond(110)", "semiconductor": "diamond", "semiconductor_face": "(110)", "contact": "Be", "contact_structure": "hcp", "contact_space_group": "P6_3/mmc", "spin": "none, so any magnetic order is left out", "terminating_element": "H", "segregated_element": null, "method": "Periodic cells of alternating semiconductor and contact, each with two interfaces and its own orientation of the contact, which takes the strain. The learned potential PET-MAD chose each cell's endings and arrangement. Our DFT code then relaxed all but the semiconductor's middle in r²SCAN (PAW, 480 eV). A barrier joins r²SCAN's Fermi level to the bulk's HSE06 band edges through the electrostatic potential in that middle, with spin–orbit coupling in the valence edge. It and the interface energy are means of the cell's two interfaces. The interface energy is against the bulk semiconductor and the strained contact, whose strain energy is the learned potential's, at the chemical potentials given, which are in the middle of any range that is left free, and against the pure element for any added atoms. That with no reservoir has each cell at the potentials that favour it least, of those that the two crystals allow. A relaxation has settled once its forces are under 0.12 eV/Å and the next step promises under 0.03 eV, or once they are under 0.35 eV/Å and two steps have gained under 0.03 eV.", "check_against_measurements": {"summary": "This method failed its comparison with measurements on such contacts. Against published hole barriers of 38 contacts on bare or terminated diamond, it was 0.62 eV off (root mean square), and 0.31 eV too high on average. The difference between two contacts or terminations was 0.66 eV off, which ties with the 0.67 eV of predicting none. Compounds and interface energies are unchecked. That comparison came before terminated faces were made to keep their order, and a rerun of most of those cases was no better. The calculated gap is 5.30 eV, against a measured 5.47 (as quoted by Baumann and Nemanich, Journal of Applied Physics 83, 2072, 1998). So these values are this method's, and aren't known to be a real contact's.", "properties": {}}, "notes": ["every interface is clean and at 0 K; the search lets the outer 3 to 4 Å of each crystal mix, which for a reactive metal can take up most or all of the contact, as that may be only 11 Å thick", "the search is short and can miss the lowest arrangement, and the barriers have no image lowering or band bending", "the k-mesh is shifted to leave out the zone's centre, so states at a band's very edge aren't sampled; a negative barrier means that the Fermi level lies in the band, and its size is rough", "VASP supplied the band edges' small steps from the k-mesh to the true extrema, and the spin–orbit shift", "each face has one terminating atom for each of its outer atoms, and the search favoured arrangements that keep that layer on it under the contact"], "caution": "Some of these results are doubtful; see the notes after them.", "electron_barrier_eV": 4.88, "hole_barrier_eV": 0.42, "hse06_band_gap_eV": 5.3, "interface_energy_J_per_m2": 0.87, "interface_energy_with_no_reservoir_J_per_m2": 0.87, "values_are": "means over the cells", "cells_without_a_result": 0, "barrier_standard_error_eV": 0.08, "barrier_standard_error_is": "from the 0.14 eV by which such a contact's cells usually scatter", "chemical_potentials_against_the_elements_eV": {"C": 0.0, "Be": 0.0}, "cells": [{"contact_face": "(0001)", "contact_strains_percent": [5.2, -4.1], "area_angstrom2": 44.8, "formula": "C160H20Be80", "electron_barrier_eV": 4.84, "hole_barrier_eV": 0.45, "interface_energy_J_per_m2": 0.87, "k_mesh": [4, 4, 1], "largest_force_eV_per_angstrom": 0.088, "relaxation_settled": true, "thickest_mixed_layer_angstrom": 0.0, "contact_atoms": 80, "contact_atoms_over_3.6_angstrom_from_the_semiconductors": 80, "structure_from_the_learned_potential": {"lattice_angstrom": [[-5.035, 3.561, 0.0], [-2.518, -7.121, 0.0], [0.215, 0.418, 39.459]], "species": ["Be", "Be", "Be", "Be", "Be", "Be", "Be", "Be", "Be", "Be", "Be", "Be", "Be", "Be", "Be", "Be", "Be", "Be", "Be", "Be", "H", "H", "H", "H", "H", "H", "H", "H", "H", "H", "C", "C", "C", "C", "C", "C", "C", "C", "C", "C", "C", "C", "C", "C", "C", "C", "C", "C", "C", "C", "C", "C", "C", "C", "C", "C", "C", "C", "C", "C", "C", "C", "C", "C", "C", "C", "C", "C", "C", "C", "C", "C", "C", "C", "C", "C", "C", "C", "C", "C", "C", "C", "C", "C", "C", "C", "C", "C", "C", "C", "C", "C", "C", "C", "C", "C", "C", "C", "C", "C", "C", "C", "C", "C", "C", "C", "C", "C", "C", "C", "C", "C", "C", "C", "C", "C", "C", "C", "C", "C", "C", "C", "C", "C", "C", "C", "C", "C", "C", "C", "C", "C", "C", "C", "C", "C", "C", "C", "C", "C", "C", "C", "C", "C", "C", "C", "C", "C", "C", "C", "C", "C", "C", "C", "C", "C", "C", "C", "C", "C", "C", "C", "C", "C", "C", "C", "C", "C", "C", "C", "C", "C", "C", "C", "C", "C", "C", "C", "C", "C", "C", "C", "C", "C", "C", "C", "C", "C", "C", "C", "H", "H", "H", "H", "H", "H", "H", "H", "H", "H", "Be", "Be", "Be", "Be", "Be", "Be", "Be", "Be", "Be", "Be", "Be", "Be", "Be", "Be", "Be", "Be", "Be", "Be", "Be", "Be", "Be", "Be", "Be", "Be", "Be", "Be", "Be", "Be", "Be", "Be", "Be", "Be", "Be", "Be", "Be", "Be", "Be", "Be", "Be", "Be", "Be", "Be", "Be", "Be", "Be", "Be", "Be", "Be", "Be", "Be", "Be", "Be", "Be", "Be", "Be", "Be", "Be", "Be", "Be", "Be"], "cartesian_positions_angstrom": [[-4.815, -1.814, -15.243], [-3.053, -0.389, -15.243], [-5.319, 0.323, -15.243], [-6.578, -3.238, -15.243], [-4.311, -3.95, -15.243], [-0.786, -1.101, -15.242], [-3.556, 1.747, -15.242], [-3.808, -6.086, -15.243], [-2.045, -4.662, -15.243], [-2.549, -2.526, -15.242], [-4.363, -0.563, -13.419], [-0.336, 0.15, -13.42], [-3.86, -2.7, -13.42], [-4.867, 1.574, -13.418], [-5.622, -4.124, -13.42], [-2.097, -1.275, -13.418], [-6.125, -1.987, -13.418], [-2.601, 0.861, -13.418], [-3.356, -4.836, -13.418], [-1.594, -3.412, -13.418], [-5.033, 3.229, -10.327], [-5.031, -3.886, -10.327], [-1.256, -2.36, -10.331], [-6.3, -2.361, -10.324], [-5.04, -0.324, -10.317], [-2.514, -3.889, -10.331], [-3.784, -5.925, -10.327], [-3.783, -2.364, -10.322], [-3.773, 1.199, -10.332], [-2.525, -0.322, -10.324], [-2.52, -4.482, -9.414], [-3.782, -5.333, -9.409], [-5.038, -4.477, -9.409], [-5.037, 2.642, -9.407], [-3.78, -1.769, -9.406], [-1.262, -1.77, -9.412], [-3.776, 1.79, -9.414], [-2.522, -0.916, -9.408], [-6.296, -1.775, -9.404], [-5.04, -0.917, -9.401], [-3.779, -2.685, -8.181], [-2.52, -3.569, -8.186], [-1.264, -2.679, -8.181], [-5.039, -0.001, -8.175], [-5.039, -3.566, -8.182], [-6.298, -2.684, -8.172], [-2.519, -7.131, -8.175], [-3.777, -6.247, -8.181], [-2.521, -0.007, -8.18], [-3.778, 0.883, -8.183], [-3.779, -1.789, -6.923], [-6.293, -1.788, -6.917], [-5.04, 2.66, -6.916], [-2.521, -0.896, -6.916], [-5.036, -0.897, -6.918], [-5.034, -4.457, -6.922], [-1.264, -1.789, -6.921], [-2.518, -4.458, -6.924], [-3.776, 1.775, -6.923], [-3.777, -5.351, -6.925], [-6.295, -2.678, -5.659], [-3.779, -2.676, -5.661], [-3.776, 0.889, -5.661], [-5.036, -3.568, -5.664], [-7.555, -3.567, -5.66], [-2.52, -0.004, -5.659], [-1.261, 0.885, -5.662], [-1.26, -2.678, -5.662], [-5.033, -0.002, -5.664], [-2.521, -3.568, -5.663], [-5.036, -4.451, -4.401], [-2.517, -0.894, -4.401], [-6.295, -1.78, -4.405], [-5.034, -0.891, -4.404], [-3.778, -5.343, -4.406], [-5.037, 2.667, -4.4], [-1.259, -1.785, -4.405], [-3.777, 1.779, -4.404], [-2.52, -4.452, -4.4], [-3.776, -1.783, -4.405], [-2.518, 0.0, -3.147], [-3.777, -2.67, -3.147], [-5.036, -3.561, -3.147], [-3.777, 0.89, -3.147], [0.0, 0.0, -3.147], [-1.259, -2.67, -3.147], [-2.518, -3.561, -3.147], [-1.259, 0.89, -3.147], [-5.036, 0.0, -3.147], [-6.294, -2.67, -3.147], [-3.777, -5.341, -1.888], [-2.518, -0.89, -1.888], [-3.777, -1.78, -1.888], [-5.036, -4.451, -1.888], [-6.294, -1.78, -1.888], [-5.036, 2.67, -1.888], [-1.259, -1.78, -1.888], [-2.518, -4.451, -1.888], [-3.777, 1.78, -1.888], [-5.036, -0.89, -1.888], [-2.518, -3.561, -0.629], [-1.259, 0.89, -0.629], [-2.518, 0.0, -0.629], [-3.777, -2.67, -0.629], [-5.036, 0.0, -0.629], [-6.294, -2.67, -0.629], [0.0, 0.0, -0.629], [-1.259, -2.67, -0.629], [-5.036, -3.561, -0.629], [-3.777, 0.89, -0.629], [-1.259, -1.78, 0.629], [-2.518, -4.451, 0.629], [-3.777, -5.341, 0.629], [-2.518, -0.89, 0.629], [-3.777, 1.78, 0.629], [-5.036, -0.89, 0.629], [-6.294, -1.78, 0.629], [-5.036, 2.67, 0.629], [-3.777, -1.78, 0.629], [-5.036, -4.451, 0.629], [0.0, 0.0, 1.888], [-1.259, -2.67, 1.888], [-2.518, -3.561, 1.888], [-1.259, 0.89, 1.888], [-5.036, -3.561, 1.888], [-3.777, 0.89, 1.888], [-5.036, 0.0, 1.888], [-6.294, -2.67, 1.888], [-2.518, 0.0, 1.888], [-3.777, -2.67, 1.888], [-6.294, -1.78, 3.147], [-5.036, 2.67, 3.147], [-1.259, -1.78, 3.147], [-2.518, -4.451, 3.147], [-3.777, -1.78, 3.147], [-5.036, -4.451, 3.147], [-3.777, 1.78, 3.147], [-5.036, -0.89, 3.147], [-3.777, -5.341, 3.147], [-2.518, -0.89, 3.147], [-1.259, 0.888, 4.403], [-3.777, 0.89, 4.402], [-5.036, -0.0, 4.404], [-2.519, -0.001, 4.406], [-5.034, -3.564, 4.404], [-6.292, -2.672, 4.402], [-1.26, -2.671, 4.404], [-2.518, -3.562, 4.404], [-2.516, -7.123, 4.406], [-3.776, -2.672, 4.401], [-3.776, -5.343, 5.662], [-3.774, 1.778, 5.662], [-5.037, -0.891, 5.663], [-2.517, -0.891, 5.664], [-5.035, 2.666, 5.663], [-3.776, -1.782, 5.661], [-2.518, -4.451, 5.661], [-6.296, -1.783, 5.662], [-1.26, -1.783, 5.663], [-5.034, -4.452, 5.663], [-2.514, -0.002, 6.923], [-5.035, -0.0, 6.922], [-2.518, -3.563, 6.92], [-3.777, -2.673, 6.92], [-2.519, -7.125, 6.921], [-6.296, -2.675, 6.921], [-3.774, 0.887, 6.92], [-1.257, 0.888, 6.92], [-5.036, -3.562, 6.922], [-1.26, -2.674, 6.92], [-5.032, -4.455, 8.18], [-3.775, -1.782, 8.181], [-5.034, -0.895, 8.18], [-5.036, 2.663, 8.178], [-3.774, 1.782, 8.178], [-2.517, -4.452, 8.181], [-2.516, -0.896, 8.18], [-6.295, -1.778, 8.178], [-3.774, -5.34, 8.178], [-1.258, -1.782, 8.179], [-6.293, -2.688, 9.407], [-3.777, -2.694, 9.41], [-5.036, -3.545, 9.409], [-3.774, 0.87, 9.407], [-5.032, 0.016, 9.409], [-2.515, 0.018, 9.407], [-2.513, -3.54, 9.409], [-2.513, -7.105, 9.404], [-1.253, -2.689, 9.409], [-1.254, 0.867, 9.404], [-6.295, -2.097, 10.324], [-2.517, -0.574, 10.324], [-2.512, -4.135, 10.324], [-5.029, 2.985, 10.322], [-5.031, -4.133, 10.33], [-3.773, -2.104, 10.329], [-3.774, 1.463, 10.324], [-5.031, -0.577, 10.325], [-3.774, -5.666, 10.323], [-1.253, -2.099, 10.328], [-5.092, 0.758, 13.44], [-3.329, 2.183, 13.442], [-2.322, -2.091, 13.441], [-4.085, -3.514, 13.442], [-4.588, -1.379, 13.442], [-2.826, 0.046, 13.442], [-0.56, -0.666, 13.442], [-3.582, -5.651, 13.442], [-1.819, -4.227, 13.443], [-6.351, -2.803, 13.444], [-3.632, -2.266, 15.27], [-4.136, -0.13, 15.27], [-4.639, 2.007, 15.27], [-1.367, -2.978, 15.27], [-2.374, 1.295, 15.27], [-5.898, -1.553, 15.271], [-5.395, -3.69, 15.271], [-1.87, -0.842, 15.271], [-3.13, -4.402, 15.271], [-2.626, -6.538, 15.272], [-1.832, -4.237, 17.064], [-4.601, -1.388, 17.064], [-2.335, -2.101, 17.064], [-6.363, -2.812, 17.064], [-4.098, -3.525, 17.064], [-0.572, -0.676, 17.064], [-3.342, 2.172, 17.064], [-3.594, -5.661, 17.064], [-5.105, 0.748, 17.064], [-2.839, 0.036, 17.064], [-5.898, -1.559, 18.852], [-3.632, -2.271, 18.851], [-1.366, -2.983, 18.851], [-5.394, -3.696, 18.852], [-3.128, -4.408, 18.852], [-4.639, 2.002, 18.852], [-2.373, 1.29, 18.851], [-2.625, -6.544, 18.852], [-4.135, -0.135, 18.852], [-1.869, -0.847, 18.852], [-1.83, -4.239, 20.634], [-4.599, -1.39, 20.634], [-2.333, -2.102, 20.634], [-6.362, -2.814, 20.634], [-4.096, -3.527, 20.634], [-0.571, -0.678, 20.634], [-3.34, 2.17, 20.634], [-3.592, -5.663, 20.634], [-5.103, 0.746, 20.634], [-2.837, 0.034, 20.634], [-5.896, -1.561, 22.422], [-3.63, -2.273, 22.422], [-1.364, -2.985, 22.422], [-5.392, -3.697, 22.422], [-3.126, -4.409, 22.422], [-4.637, 2.0, 22.422], [-2.371, 1.288, 22.422], [-2.623, -6.546, 22.422], [-4.133, -0.136, 22.422], [-1.867, -0.849, 22.422]]}, "structure_relaxed_in_r2scan": {"lattice_angstrom": [[-5.035, 3.561, 0.0], [-2.518, -7.121, 0.0], [0.221, 0.443, 39.461]], "species": ["Be", "Be", "Be", "Be", "Be", "Be", "Be", "Be", "Be", "Be", "Be", "Be", "Be", "Be", "Be", "Be", "Be", "Be", "Be", "Be", "H", "H", "H", "H", "H", "H", "H", "H", "H", "H", "C", "C", "C", "C", "C", "C", "C", "C", "C", "C", "C", "C", "C", "C", "C", "C", "C", "C", "C", "C", "C", "C", "C", "C", "C", "C", "C", "C", "C", "C", "C", "C", "C", "C", "C", "C", "C", "C", "C", "C", "C", "C", "C", "C", "C", "C", "C", "C", "C", "C", "C", "C", "C", "C", "C", "C", "C", "C", "C", "C", "C", "C", "C", "C", "C", "C", "C", "C", "C", "C", "C", "C", "C", "C", "C", "C", "C", "C", "C", "C", "C", "C", "C", "C", "C", "C", "C", "C", "C", "C", "C", "C", "C", "C", "C", "C", "C", "C", "C", "C", "C", "C", "C", "C", "C", "C", "C", "C", "C", "C", "C", "C", "C", "C", "C", "C", "C", "C", "C", "C", "C", "C", "C", "C", "C", "C", "C", "C", "C", "C", "C", "C", "C", "C", "C", "C", "C", "C", "C", "C", "C", "C", "C", "C", "C", "C", "C", "C", "C", "C", "C", "C", "C", "C", "C", "C", "C", "C", "C", "C", "H", "H", "H", "H", "H", "H", "H", "H", "H", "H", "Be", "Be", "Be", "Be", "Be", "Be", "Be", "Be", "Be", "Be", "Be", "Be", "Be", "Be", "Be", "Be", "Be", "Be", "Be", "Be", "Be", "Be", "Be", "Be", "Be", "Be", "Be", "Be", "Be", "Be", "Be", "Be", "Be", "Be", "Be", "Be", "Be", "Be", "Be", "Be", "Be", "Be", "Be", "Be", "Be", "Be", "Be", "Be", "Be", "Be", "Be", "Be", "Be", "Be", "Be", "Be", "Be", "Be", "Be", "Be"], "cartesian_positions_angstrom": [[-4.815, -1.826, -15.244], [-3.053, -0.402, -15.245], [-5.318, 0.31, -15.245], [-6.578, -3.25, -15.245], [-4.311, -3.962, -15.245], [-0.787, -1.114, -15.244], [-3.556, 1.735, -15.244], [-3.808, -6.099, -15.245], [-2.046, -4.674, -15.244], [-2.549, -2.538, -15.245], [-4.363, -0.548, -13.415], [-0.334, 0.164, -13.416], [-3.859, -2.685, -13.415], [-4.866, 1.587, -13.415], [-5.621, -4.109, -13.415], [-2.097, -1.261, -13.414], [-6.126, -1.974, -13.414], [-2.6, 0.875, -13.416], [-3.356, -4.821, -13.414], [-1.593, -3.397, -13.416], [-5.037, 3.244, -10.338], [-5.036, -3.874, -10.34], [-1.261, -2.353, -10.338], [-6.298, -2.351, -10.336], [-5.037, -0.317, -10.335], [-2.522, -3.877, -10.339], [-3.779, -5.914, -10.339], [-3.777, -2.351, -10.336], [-3.776, 1.211, -10.339], [-2.517, -0.315, -10.338], [-2.52, -4.468, -9.422], [-3.779, -5.322, -9.422], [-5.035, -4.466, -9.423], [-5.036, 2.652, -9.421], [-3.777, -1.76, -9.419], [-1.261, -1.76, -9.422], [-3.776, 1.801, -9.421], [-2.518, -0.905, -9.42], [-6.297, -1.76, -9.419], [-5.036, -0.908, -9.418], [-3.776, -2.672, -8.19], [-2.52, -3.557, -8.19], [-1.26, -2.672, -8.19], [-5.037, 0.005, -8.189], [-5.038, -3.557, -8.19], [-6.295, -2.672, -8.188], [-2.52, -7.118, -8.19], [-3.776, -6.233, -8.191], [-2.521, 0.005, -8.188], [-3.777, 0.89, -8.19], [-3.778, -1.782, -6.927], [-6.297, -1.78, -6.926], [-5.035, 2.674, -6.928], [-2.517, -0.888, -6.927], [-5.034, -0.888, -6.928], [-5.034, -4.449, -6.928], [-1.261, -1.781, -6.927], [-2.517, -4.447, -6.928], [-3.779, 1.78, -6.928], [-3.778, -5.342, -6.928], [-6.293, -2.668, -5.666], [-3.776, -2.669, -5.668], [-3.776, 0.893, -5.668], [-5.038, -3.562, -5.667], [-7.555, -3.561, -5.667], [-2.52, -0.001, -5.666], [-1.258, 0.892, -5.667], [-1.258, -2.669, -5.667], [-5.038, -0.001, -5.667], [-2.52, -3.562, -5.667], [-5.034, -4.45, -4.407], [-2.516, -0.89, -4.406], [-6.295, -1.781, -4.406], [-5.034, -0.889, -4.407], [-3.779, -5.341, -4.406], [-5.034, 2.672, -4.407], [-1.261, -1.781, -4.407], [-3.778, 1.78, -4.407], [-2.516, -4.45, -4.407], [-3.778, -1.781, -4.407], [-2.518, 0.0, -3.147], [-3.777, -2.67, -3.147], [-5.036, -3.561, -3.147], [-3.777, 0.89, -3.147], [0.0, 0.0, -3.147], [-1.259, -2.67, -3.147], [-2.518, -3.561, -3.147], [-1.259, 0.89, -3.147], [-5.036, 0.0, -3.147], [-6.294, -2.67, -3.147], [-3.777, -5.341, -1.888], [-2.518, -0.89, -1.888], [-3.777, -1.78, -1.888], [-5.036, -4.451, -1.888], [-6.294, -1.78, -1.888], [-5.036, 2.67, -1.888], [-1.259, -1.78, -1.888], [-2.518, -4.451, -1.888], [-3.777, 1.78, -1.888], [-5.036, -0.89, -1.888], [-2.518, -3.561, -0.629], [-1.259, 0.89, -0.629], [-2.518, 0.0, -0.629], [-3.777, -2.67, -0.629], [-5.036, 0.0, -0.629], [-6.294, -2.67, -0.629], [0.0, 0.0, -0.629], [-1.259, -2.67, -0.629], [-5.036, -3.561, -0.629], [-3.777, 0.89, -0.629], [-1.259, -1.78, 0.629], [-2.518, -4.451, 0.629], [-3.777, -5.341, 0.629], [-2.518, -0.89, 0.629], [-3.777, 1.78, 0.629], [-5.036, -0.89, 0.629], [-6.294, -1.78, 0.629], [-5.036, 2.67, 0.629], [-3.777, -1.78, 0.629], [-5.036, -4.451, 0.629], [0.0, 0.0, 1.888], [-1.259, -2.67, 1.888], [-2.518, -3.561, 1.888], [-1.259, 0.89, 1.888], [-5.036, -3.561, 1.888], [-3.777, 0.89, 1.888], [-5.036, 0.0, 1.888], [-6.294, -2.67, 1.888], [-2.518, 0.0, 1.888], [-3.777, -2.67, 1.888], [-6.294, -1.78, 3.147], [-5.036, 2.67, 3.147], [-1.259, -1.78, 3.147], [-2.518, -4.451, 3.147], [-3.777, -1.78, 3.147], [-5.036, -4.451, 3.147], [-3.777, 1.78, 3.147], [-5.036, -0.89, 3.147], [-3.777, -5.341, 3.147], [-2.518, -0.89, 3.147], [-1.257, 0.89, 4.406], [-3.775, 0.89, 4.406], [-5.036, -0.001, 4.406], [-2.519, -0.0, 4.406], [-5.036, -3.562, 4.407], [-6.292, -2.671, 4.406], [-1.256, -2.67, 4.406], [-2.518, -3.56, 4.406], [-2.519, -7.122, 4.406], [-3.775, -2.671, 4.406], [-3.777, -5.343, 5.665], [-3.777, 1.779, 5.665], [-5.034, -0.888, 5.666], [-2.516, -0.89, 5.665], [-5.032, 2.671, 5.665], [-3.779, -1.782, 5.664], [-2.515, -4.45, 5.665], [-6.295, -1.782, 5.666], [-1.26, -1.781, 5.665], [-5.032, -4.45, 5.665], [-2.518, -0.001, 6.924], [-5.036, -0.002, 6.926], [-2.518, -3.562, 6.925], [-3.774, -2.669, 6.924], [-2.517, -7.123, 6.924], [-6.292, -2.669, 6.925], [-3.775, 0.891, 6.924], [-1.256, 0.891, 6.924], [-5.036, -3.562, 6.924], [-1.256, -2.669, 6.924], [-5.033, -4.453, 8.186], [-3.776, -1.778, 8.186], [-5.033, -0.894, 8.186], [-5.034, 2.667, 8.185], [-3.776, 1.784, 8.186], [-2.515, -4.454, 8.187], [-2.516, -0.894, 8.185], [-6.294, -1.776, 8.186], [-3.776, -5.337, 8.185], [-1.259, -1.778, 8.185], [-6.292, -2.687, 9.417], [-3.774, -2.687, 9.418], [-5.034, -3.542, 9.417], [-3.776, 0.873, 9.417], [-5.035, 0.018, 9.417], [-2.517, 0.018, 9.416], [-2.516, -3.542, 9.417], [-2.516, -7.103, 9.416], [-1.257, -2.687, 9.418], [-1.257, 0.872, 9.416], [-6.292, -2.096, 10.334], [-2.518, -0.575, 10.332], [-2.516, -4.134, 10.334], [-5.033, 2.987, 10.333], [-5.035, -4.135, 10.333], [-3.775, -2.094, 10.334], [-3.776, 1.465, 10.334], [-5.034, -0.573, 10.334], [-3.775, -5.656, 10.332], [-1.259, -2.096, 10.335], [-5.093, 0.73, 13.426], [-3.331, 2.154, 13.428], [-2.324, -2.118, 13.427], [-4.086, -3.543, 13.427], [-4.59, -1.406, 13.428], [-2.827, 0.018, 13.426], [-0.561, -0.694, 13.427], [-3.583, -5.679, 13.427], [-1.821, -4.255, 13.428], [-6.352, -2.83, 13.426], [-3.634, -2.265, 15.257], [-4.138, -0.129, 15.257], [-4.641, 2.008, 15.258], [-1.368, -2.978, 15.256], [-2.375, 1.296, 15.257], [-5.9, -1.553, 15.258], [-5.397, -3.69, 15.257], [-1.872, -0.841, 15.257], [-3.131, -4.402, 15.257], [-2.627, -6.538, 15.256], [-1.829, -4.238, 17.058], [-4.598, -1.39, 17.058], [-2.332, -2.102, 17.058], [-6.361, -2.814, 17.057], [-4.095, -3.526, 17.057], [-0.57, -0.678, 17.058], [-3.339, 2.171, 17.058], [-3.591, -5.662, 17.057], [-5.102, 0.747, 17.057], [-2.836, 0.034, 17.057], [-5.896, -1.544, 18.845], [-3.63, -2.256, 18.845], [-1.364, -2.969, 18.845], [-5.392, -3.681, 18.845], [-3.126, -4.393, 18.845], [-4.637, 2.016, 18.845], [-2.371, 1.304, 18.845], [-2.622, -6.529, 18.845], [-4.133, -0.12, 18.845], [-1.867, -0.832, 18.845], [-1.83, -4.24, 20.629], [-4.599, -1.392, 20.629], [-2.333, -2.104, 20.629], [-6.362, -2.816, 20.628], [-4.096, -3.528, 20.629], [-0.571, -0.68, 20.629], [-3.34, 2.169, 20.629], [-3.592, -5.664, 20.629], [-5.103, 0.745, 20.628], [-2.837, 0.032, 20.629], [-5.896, -1.547, 22.417], [-3.63, -2.259, 22.416], [-1.365, -2.971, 22.416], [-5.393, -3.683, 22.416], [-3.127, -4.395, 22.417], [-4.638, 2.014, 22.416], [-2.372, 1.302, 22.416], [-2.624, -6.531, 22.416], [-4.134, -0.122, 22.416], [-1.868, -0.834, 22.417]]}}, {"contact_face": "(0001)", "contact_strains_percent": [5.2, -4.1], "area_angstrom2": 44.8, "formula": "C160H20Be80", "electron_barrier_eV": 4.84, "hole_barrier_eV": 0.46, "interface_energy_J_per_m2": 0.91, "k_mesh": [6, 4, 1], "largest_force_eV_per_angstrom": 0.264, "relaxation_settled": true, "thickest_mixed_layer_angstrom": 0.0, "contact_atoms": 80, "contact_atoms_over_3.6_angstrom_from_the_semiconductors": 80, "structure_from_the_learned_potential": {"lattice_angstrom": [[2.518, 3.561, 0.0], [-7.553, 7.121, 0.0], [-3.285, 0.315, 39.413]], "species": ["Be", "Be", "Be", "Be", "Be", "Be", "Be", "Be", "Be", "Be", "Be", "Be", "Be", "Be", "Be", "Be", "Be", "Be", "Be", "Be", "H", "H", "H", "H", "H", "H", "H", "H", "H", "H", "C", "C", "C", "C", "C", "C", "C", "C", "C", "C", "C", "C", "C", "C", "C", "C", "C", "C", "C", "C", "C", "C", "C", "C", "C", "C", "C", "C", "C", "C", "C", "C", "C", "C", "C", "C", "C", "C", "C", "C", "C", "C", "C", "C", "C", "C", "C", "C", "C", "C", "C", "C", "C", "C", "C", "C", "C", "C", "C", "C", "C", "C", "C", "C", "C", "C", "C", "C", "C", "C", "C", "C", "C", "C", "C", "C", "C", "C", "C", "C", "C", "C", "C", "C", "C", "C", "C", "C", "C", "C", "C", "C", "C", "C", "C", "C", "C", "C", "C", "C", "C", "C", "C", "C", "C", "C", "C", "C", "C", "C", "C", "C", "C", "C", "C", "C", "C", "C", "C", "C", "C", "C", "C", "C", "C", "C", "C", "C", "C", "C", "C", "C", "C", "C", "C", "C", "C", "C", "C", "C", "C", "C", "C", "C", "C", "C", "C", "C", "C", "C", "C", "C", "C", "C", "C", "C", "C", "C", "C", "C", "H", "H", "H", "H", "H", "H", "H", "H", "H", "H", "Be", "Be", "Be", "Be", "Be", "Be", "Be", "Be", "Be", "Be", "Be", "Be", "Be", "Be", "Be", "Be", "Be", "Be", "Be", "Be", "Be", "Be", "Be", "Be", "Be", "Be", "Be", "Be", "Be", "Be", "Be", "Be", "Be", "Be", "Be", "Be", "Be", "Be", "Be", "Be", "Be", "Be", "Be", "Be", "Be", "Be", "Be", "Be", "Be", "Be", "Be", "Be", "Be", "Be", "Be", "Be", "Be", "Be", "Be", "Be"], "cartesian_positions_angstrom": [[-0.543, 0.74, -15.23], [-0.291, 4.657, -15.23], [-2.557, 5.013, -15.23], [-5.83, 7.505, -15.23], [0.716, 2.52, -15.229], [-1.55, 2.877, -15.229], [-4.823, 5.369, -15.229], [-1.298, 6.794, -15.229], [-4.571, 9.286, -15.229], [-3.564, 7.15, -15.229], [-6.864, 8.339, -13.406], [0.942, 5.135, -13.406], [-5.605, 10.119, -13.406], [-1.324, 5.493, -13.407], [-0.317, 3.355, -13.406], [-2.583, 3.713, -13.406], [-2.331, 7.628, -13.406], [-3.59, 5.848, -13.406], [-5.856, 6.202, -13.406], [-4.598, 7.983, -13.406], [-3.774, 8.33, -10.331], [-1.252, 1.202, -10.333], [-5.02, 10.361, -10.335], [-6.285, 8.333, -10.324], [-2.517, 6.806, -10.324], [-2.515, 3.242, -10.327], [-1.247, 4.763, -10.321], [-5.022, 6.812, -10.325], [-3.777, 4.769, -10.324], [0.0, 3.246, -10.324], [-1.255, 1.794, -9.415], [-1.253, 5.357, -9.406], [-3.774, 5.361, -9.407], [-2.513, 2.651, -9.409], [-3.766, 8.92, -9.412], [-5.023, 9.775, -9.414], [1.266, 1.804, -9.406], [-2.512, 6.212, -9.406], [-5.03, 6.218, -9.409], [0.001, 2.653, -9.408], [-3.776, 4.449, -8.178], [-5.033, 7.128, -8.18], [-7.55, 7.122, -8.182], [-1.258, 4.445, -8.179], [1.266, 4.452, -8.18], [-3.77, 8.012, -8.183], [-2.518, 3.563, -8.182], [-6.294, 8.01, -8.18], [-2.514, 7.123, -8.18], [0.007, 3.566, -8.181], [-5.036, 6.23, -6.926], [-1.253, 1.78, -6.919], [-5.033, 9.794, -6.921], [-3.773, 5.344, -6.922], [-1.254, 5.341, -6.922], [-2.513, 6.232, -6.92], [-2.513, 2.672, -6.924], [-6.291, 8.901, -6.921], [-3.777, 8.9, -6.921], [0.005, 2.673, -6.922], [-5.037, 7.118, -5.665], [-3.773, 4.452, -5.663], [1.261, 4.453, -5.66], [-3.776, 8.009, -5.664], [-1.256, 4.453, -5.662], [-2.514, 3.561, -5.663], [-2.513, 7.124, -5.663], [-7.553, 7.12, -5.659], [0.003, 3.564, -5.665], [-6.296, 8.01, -5.664], [-5.037, 6.232, -4.404], [-3.776, 5.343, -4.404], [-1.258, 5.342, -4.403], [-1.257, 1.782, -4.401], [-3.776, 8.9, -4.405], [-5.035, 9.789, -4.402], [-2.517, 6.232, -4.405], [0.0, 2.673, -4.407], [-2.517, 2.671, -4.405], [-6.295, 8.901, -4.404], [-5.036, 7.121, -3.147], [-3.777, 8.011, -3.147], [-2.518, 3.561, -3.147], [-1.259, 4.451, -3.147], [-2.518, 7.121, -3.147], [-3.777, 4.451, -3.147], [-5.036, 10.682, -3.147], [-6.294, 8.011, -3.147], [0.0, 3.561, -3.147], [1.259, 4.451, -3.147], [-3.777, 8.902, -1.888], [-5.036, 6.231, -1.888], [-1.259, 5.341, -1.888], [-2.518, 2.67, -1.888], [-3.777, 5.341, -1.888], [-2.518, 6.231, -1.888], [1.259, 1.78, -1.888], [-5.036, 9.792, -1.888], [-1.259, 1.78, -1.888], [0.0, 2.67, -1.888], [-5.036, 7.121, -0.629], [-3.777, 8.011, -0.629], [-2.518, 3.561, -0.629], [-1.259, 4.451, -0.629], [-2.518, 7.121, -0.629], [-3.777, 4.451, -0.629], [-7.553, 7.121, -0.629], [-6.294, 8.011, -0.629], [0.0, 3.561, -0.629], [1.259, 4.451, -0.629], [-3.777, 8.902, 0.629], [-5.036, 6.231, 0.629], [-1.259, 5.341, 0.629], [-2.518, 2.67, 0.629], [-3.777, 5.341, 0.629], [-2.518, 6.231, 0.629], [1.259, 1.78, 0.629], [-5.036, 9.792, 0.629], [-1.259, 1.78, 0.629], [0.0, 2.67, 0.629], [-5.036, 7.121, 1.888], [-3.777, 8.011, 1.888], [-2.518, 3.561, 1.888], [-1.259, 4.451, 1.888], [-2.518, 7.121, 1.888], [-3.777, 4.451, 1.888], [-5.036, 10.682, 1.888], [-6.294, 8.011, 1.888], [0.0, 3.561, 1.888], [1.259, 4.451, 1.888], [-3.777, 8.902, 3.147], [-5.036, 6.231, 3.147], [-1.259, 5.341, 3.147], [-2.518, 2.67, 3.147], [-3.777, 5.341, 3.147], [-2.518, 6.231, 3.147], [-6.294, 8.902, 3.147], [-5.036, 9.792, 3.147], [-1.259, 1.78, 3.147], [0.0, 2.67, 3.147], [-5.036, 7.117, 4.406], [-2.516, 3.558, 4.403], [-2.516, 7.119, 4.405], [0.0, 0.003, 4.402], [-6.292, 8.011, 4.405], [-3.774, 4.448, 4.402], [-1.26, 4.45, 4.403], [-0.0, 3.561, 4.404], [1.258, 4.452, 4.403], [-3.777, 8.009, 4.404], [-2.521, 6.232, 5.665], [-3.78, 5.342, 5.66], [1.262, 1.784, 5.662], [-5.038, 6.233, 5.668], [-1.261, 5.342, 5.661], [-2.518, 2.67, 5.663], [-5.033, 9.796, 5.661], [-1.258, 1.782, 5.663], [-3.777, 8.903, 5.662], [0.001, 2.671, 5.663], [-2.518, 7.118, 6.924], [-3.778, 4.451, 6.919], [-6.294, 8.013, 6.92], [-3.771, 8.015, 6.922], [1.26, 4.453, 6.923], [0.001, 0.0, 6.924], [-1.256, 4.454, 6.923], [0.002, 3.561, 6.921], [-2.517, 3.564, 6.92], [-5.031, 7.126, 6.923], [-2.517, 6.223, 8.179], [-3.778, 5.341, 8.18], [-5.035, 9.786, 8.179], [-3.776, 8.902, 8.185], [-1.258, 1.783, 8.183], [1.26, 1.781, 8.182], [-5.036, 6.228, 8.178], [0.002, 2.667, 8.177], [-2.518, 2.668, 8.176], [-1.257, 5.341, 8.187], [0.0, 0.01, 9.411], [-3.775, 4.427, 9.406], [-3.772, 7.989, 9.413], [-2.514, 7.131, 9.41], [-6.297, 7.989, 9.407], [1.262, 4.426, 9.404], [-5.036, 7.137, 9.41], [-2.517, 3.575, 9.407], [0.003, 3.572, 9.411], [-1.256, 4.425, 9.41], [-5.034, 10.094, 10.325], [-3.768, 5.017, 10.324], [-6.298, 8.577, 10.327], [-2.507, 6.54, 10.329], [-3.773, 8.58, 10.332], [-1.253, 1.457, 10.322], [-5.034, 6.548, 10.33], [0.002, 2.98, 10.328], [-2.519, 2.982, 10.324], [-1.252, 5.019, 10.325], [-2.554, 2.84, 13.41], [-6.835, 7.469, 13.41], [-3.562, 4.976, 13.41], [-5.575, 9.249, 13.41], [-0.288, 2.483, 13.41], [-2.303, 6.757, 13.41], [-3.309, 8.894, 13.41], [-4.569, 7.114, 13.411], [-1.296, 4.62, 13.411], [0.97, 4.264, 13.411], [-1.323, 3.314, 15.237], [0.943, 2.958, 15.237], [-3.589, 3.67, 15.238], [-4.344, 9.723, 15.238], [-5.603, 7.943, 15.238], [-3.337, 7.587, 15.238], [-0.316, 1.178, 15.238], [-0.064, 5.095, 15.238], [-4.596, 5.807, 15.238], [-2.331, 5.451, 15.239], [0.956, 4.268, 17.032], [-0.303, 2.488, 17.032], [-2.569, 2.844, 17.032], [-1.31, 4.624, 17.032], [-3.576, 4.98, 17.033], [-3.325, 8.897, 17.032], [-2.318, 6.76, 17.032], [-4.584, 7.117, 17.032], [-6.849, 7.473, 17.032], [-5.59, 9.253, 17.032], [-0.062, 5.088, 18.817], [-1.321, 3.308, 18.817], [-3.587, 3.664, 18.817], [-2.328, 5.444, 18.818], [-4.594, 5.8, 18.818], [-4.342, 9.717, 18.817], [-3.335, 7.58, 18.817], [-5.601, 7.936, 18.817], [-0.314, 1.171, 18.817], [0.945, 2.951, 18.817], [0.958, 4.263, 20.601], [-0.301, 2.483, 20.602], [-2.567, 2.839, 20.602], [-1.308, 4.619, 20.602], [-3.574, 4.975, 20.602], [-3.322, 8.892, 20.602], [-2.315, 6.756, 20.602], [-4.581, 7.112, 20.602], [-6.847, 7.468, 20.602], [-5.588, 9.248, 20.602], [-0.06, 5.082, 22.387], [-1.318, 3.302, 22.387], [-3.584, 3.658, 22.387], [-2.326, 5.438, 22.387], [-4.592, 5.794, 22.387], [-4.34, 9.711, 22.387], [-3.333, 7.575, 22.387], [-5.599, 7.931, 22.387], [-0.312, 1.166, 22.387], [0.948, 2.946, 22.387]]}, "structure_relaxed_in_r2scan": {"lattice_angstrom": [[2.518, 3.561, 0.0], [-7.553, 7.121, 0.0], [-3.284, 0.309, 39.467]], "species": ["Be", "Be", "Be", "Be", "Be", "Be", "Be", "Be", "Be", "Be", "Be", "Be", "Be", "Be", "Be", "Be", "Be", "Be", "Be", "Be", "H", "H", "H", "H", "H", "H", "H", "H", "H", "H", "C", "C", "C", "C", "C", "C", "C", "C", "C", "C", "C", "C", "C", "C", "C", "C", "C", "C", "C", "C", "C", "C", "C", "C", "C", "C", "C", "C", "C", "C", "C", "C", "C", "C", "C", "C", "C", "C", "C", "C", "C", "C", "C", "C", "C", "C", "C", "C", "C", "C", "C", "C", "C", "C", "C", "C", "C", "C", "C", "C", "C", "C", "C", "C", "C", "C", "C", "C", "C", "C", "C", "C", "C", "C", "C", "C", "C", "C", "C", "C", "C", "C", "C", "C", "C", "C", "C", "C", "C", "C", "C", "C", "C", "C", "C", "C", "C", "C", "C", "C", "C", "C", "C", "C", "C", "C", "C", "C", "C", "C", "C", "C", "C", "C", "C", "C", "C", "C", "C", "C", "C", "C", "C", "C", "C", "C", "C", "C", "C", "C", "C", "C", "C", "C", "C", "C", "C", "C", "C", "C", "C", "C", "C", "C", "C", "C", "C", "C", "C", "C", "C", "C", "C", "C", "C", "C", "C", "C", "C", "C", "H", "H", "H", "H", "H", "H", "H", "H", "H", "H", "Be", "Be", "Be", "Be", "Be", "Be", "Be", "Be", "Be", "Be", "Be", "Be", "Be", "Be", "Be", "Be", "Be", "Be", "Be", "Be", "Be", "Be", "Be", "Be", "Be", "Be", "Be", "Be", "Be", "Be", "Be", "Be", "Be", "Be", "Be", "Be", "Be", "Be", "Be", "Be", "Be", "Be", "Be", "Be", "Be", "Be", "Be", "Be", "Be", "Be", "Be", "Be", "Be", "Be", "Be", "Be", "Be", "Be", "Be", "Be"], "cartesian_positions_angstrom": [[-0.562, 0.748, -15.23], [-0.31, 4.665, -15.23], [-2.576, 5.021, -15.229], [-5.849, 7.513, -15.23], [0.697, 2.528, -15.229], [-1.569, 2.884, -15.229], [-4.842, 5.377, -15.23], [-1.317, 6.801, -15.23], [-4.59, 9.293, -15.23], [-3.583, 7.157, -15.23], [-6.85, 8.336, -13.391], [0.955, 5.132, -13.39], [-5.592, 10.117, -13.391], [-1.312, 5.488, -13.39], [-0.305, 3.352, -13.391], [-2.571, 3.708, -13.392], [-2.319, 7.625, -13.393], [-3.578, 5.844, -13.391], [-5.844, 6.2, -13.391], [-4.585, 7.98, -13.393], [-3.767, 8.333, -10.327], [-1.254, 1.209, -10.336], [-5.045, 10.371, -10.327], [-6.29, 8.326, -10.332], [-2.498, 6.811, -10.326], [-2.503, 3.248, -10.334], [-1.253, 4.774, -10.336], [-5.029, 6.806, -10.324], [-3.762, 4.763, -10.325], [0.006, 3.241, -10.338], [-1.25, 1.8, -9.417], [-1.251, 5.362, -9.417], [-3.766, 5.36, -9.41], [-2.51, 2.656, -9.417], [-3.769, 8.924, -9.409], [-5.03, 9.775, -9.412], [1.264, 1.797, -9.415], [-2.506, 6.217, -9.41], [-5.028, 6.211, -9.409], [0.008, 2.652, -9.42], [-3.77, 4.449, -8.18], [-5.03, 7.125, -8.181], [-7.544, 7.126, -8.182], [-1.252, 4.451, -8.186], [1.266, 4.447, -8.185], [-3.772, 8.011, -8.181], [-2.511, 3.568, -8.184], [-6.288, 8.008, -8.181], [-2.51, 7.13, -8.18], [0.006, 3.565, -8.191], [-5.034, 6.233, -6.92], [-1.252, 1.781, -6.924], [-5.03, 9.79, -6.921], [-3.771, 5.344, -6.918], [-1.255, 5.344, -6.924], [-2.513, 6.235, -6.921], [-2.511, 2.671, -6.925], [-6.288, 8.899, -6.921], [-3.768, 8.903, -6.919], [0.007, 2.67, -6.93], [-5.031, 7.122, -5.66], [-3.778, 4.45, -5.658], [1.265, 4.447, -5.667], [-3.774, 8.011, -5.662], [-1.257, 4.452, -5.663], [-2.516, 3.562, -5.664], [-2.516, 7.121, -5.661], [-7.546, 7.12, -5.661], [0.002, 3.561, -5.668], [-6.29, 8.008, -5.664], [-5.033, 6.23, -4.404], [-3.776, 5.342, -4.402], [-1.257, 5.343, -4.404], [-1.257, 1.78, -4.407], [-3.774, 8.901, -4.404], [-5.03, 9.792, -4.403], [-2.518, 6.23, -4.403], [0.004, 2.67, -4.407], [-2.517, 2.671, -4.404], [-6.288, 8.901, -4.406], [-5.036, 7.121, -3.147], [-3.777, 8.011, -3.147], [-2.518, 3.561, -3.147], [-1.259, 4.451, -3.147], [-2.518, 7.121, -3.147], [-3.777, 4.451, -3.147], [-5.036, 10.682, -3.147], [-6.294, 8.011, -3.147], [0.0, 3.561, -3.147], [1.259, 4.451, -3.147], [-3.777, 8.902, -1.888], [-5.036, 6.231, -1.888], [-1.259, 5.341, -1.888], [-2.518, 2.67, -1.888], [-3.777, 5.341, -1.888], [-2.518, 6.231, -1.888], [1.259, 1.78, -1.888], [-5.036, 9.792, -1.888], [-1.259, 1.78, -1.888], [0.0, 2.67, -1.888], [-5.036, 7.121, -0.629], [-3.777, 8.011, -0.629], [-2.518, 3.561, -0.629], [-1.259, 4.451, -0.629], [-2.518, 7.121, -0.629], [-3.777, 4.451, -0.629], [-7.553, 7.121, -0.629], [-6.294, 8.011, -0.629], [0.0, 3.561, -0.629], [1.259, 4.451, -0.629], [-3.777, 8.902, 0.629], [-5.036, 6.231, 0.629], [-1.259, 5.341, 0.629], [-2.518, 2.67, 0.629], [-3.777, 5.341, 0.629], [-2.518, 6.231, 0.629], [1.259, 1.78, 0.629], [-5.036, 9.792, 0.629], [-1.259, 1.78, 0.629], [0.0, 2.67, 0.629], [-5.036, 7.121, 1.888], [-3.777, 8.011, 1.888], [-2.518, 3.561, 1.888], [-1.259, 4.451, 1.888], [-2.518, 7.121, 1.888], [-3.777, 4.451, 1.888], [-5.036, 10.682, 1.888], [-6.294, 8.011, 1.888], [0.0, 3.561, 1.888], [1.259, 4.451, 1.888], [-3.777, 8.902, 3.147], [-5.036, 6.231, 3.147], [-1.259, 5.341, 3.147], [-2.518, 2.67, 3.147], [-3.777, 5.341, 3.147], [-2.518, 6.231, 3.147], [-6.294, 8.902, 3.147], [-5.036, 9.792, 3.147], [-1.259, 1.78, 3.147], [0.0, 2.67, 3.147], [-5.035, 7.12, 4.408], [-2.518, 3.562, 4.406], [-2.517, 7.122, 4.406], [0.002, 0.0, 4.405], [-6.293, 8.011, 4.403], [-3.777, 4.454, 4.406], [-1.257, 4.45, 4.404], [0.002, 3.561, 4.402], [1.261, 4.45, 4.403], [-3.777, 8.014, 4.406], [-2.513, 6.231, 5.664], [-3.774, 5.344, 5.667], [1.267, 1.778, 5.665], [-5.033, 6.232, 5.668], [-1.254, 5.34, 5.664], [-2.512, 2.672, 5.668], [-5.031, 9.792, 5.664], [-1.253, 1.78, 5.662], [-3.772, 8.903, 5.668], [0.008, 2.669, 5.663], [-2.516, 7.118, 6.926], [-3.776, 4.451, 6.925], [-6.29, 8.008, 6.925], [-3.774, 8.009, 6.925], [1.265, 4.45, 6.925], [0.006, -0.002, 6.924], [-1.256, 4.448, 6.928], [0.006, 3.556, 6.927], [-2.518, 3.558, 6.931], [-5.031, 7.12, 6.927], [-2.508, 6.227, 8.188], [-3.77, 5.344, 8.189], [-5.03, 9.786, 8.185], [-3.77, 8.903, 8.185], [-1.254, 1.782, 8.19], [1.265, 1.781, 8.186], [-5.03, 6.228, 8.187], [0.006, 2.665, 8.192], [-2.511, 2.666, 8.19], [-1.25, 5.342, 8.19], [0.008, 0.016, 9.416], [-3.769, 4.43, 9.419], [-3.771, 7.992, 9.419], [-2.51, 7.139, 9.421], [-6.286, 7.992, 9.419], [1.268, 4.429, 9.418], [-5.029, 7.138, 9.421], [-2.511, 3.577, 9.419], [0.008, 3.579, 9.42], [-1.253, 4.43, 9.42], [-5.031, 10.106, 10.333], [-3.78, 5.024, 10.335], [-6.282, 8.581, 10.338], [-2.514, 6.547, 10.338], [-3.779, 8.574, 10.342], [-1.249, 1.461, 10.335], [-5.032, 6.55, 10.34], [0.006, 2.978, 10.332], [-2.515, 2.987, 10.337], [-1.259, 5.022, 10.338], [-2.561, 2.846, 13.359], [-6.842, 7.475, 13.359], [-3.569, 4.982, 13.358], [-5.583, 9.255, 13.361], [-0.295, 2.49, 13.36], [-2.31, 6.762, 13.358], [-3.317, 8.899, 13.36], [-4.576, 7.118, 13.358], [-1.303, 4.627, 13.358], [0.963, 4.271, 13.358], [-1.301, 3.312, 15.197], [0.965, 2.956, 15.197], [-3.567, 3.668, 15.196], [-4.322, 9.721, 15.198], [-5.581, 7.941, 15.197], [-3.315, 7.584, 15.197], [-0.294, 1.176, 15.197], [-0.042, 5.092, 15.197], [-4.574, 5.804, 15.197], [-2.308, 5.448, 15.197], [0.959, 4.263, 17.011], [-0.3, 2.483, 17.011], [-2.565, 2.839, 17.011], [-1.307, 4.619, 17.011], [-3.572, 4.975, 17.011], [-3.321, 8.892, 17.011], [-2.314, 6.756, 17.011], [-4.58, 7.112, 17.011], [-6.846, 7.468, 17.011], [-5.587, 9.248, 17.011], [-0.058, 5.09, 18.817], [-1.316, 3.31, 18.817], [-3.582, 3.666, 18.817], [-2.324, 5.446, 18.817], [-4.589, 5.803, 18.817], [-4.338, 9.719, 18.817], [-3.33, 7.583, 18.817], [-5.596, 7.939, 18.817], [-0.309, 1.174, 18.817], [0.95, 2.954, 18.817], [0.944, 4.258, 20.616], [-0.315, 2.478, 20.616], [-2.581, 2.834, 20.616], [-1.322, 4.614, 20.616], [-3.588, 4.97, 20.616], [-3.336, 8.887, 20.616], [-2.329, 6.751, 20.616], [-4.595, 7.107, 20.616], [-6.861, 7.463, 20.616], [-5.602, 9.243, 20.616], [-0.07, 5.087, 22.422], [-1.329, 3.307, 22.422], [-3.595, 3.663, 22.422], [-2.336, 5.443, 22.422], [-4.602, 5.799, 22.422], [-4.35, 9.716, 22.422], [-3.343, 7.58, 22.422], [-5.609, 7.936, 22.422], [-0.322, 1.17, 22.422], [0.937, 2.951, 22.422]]}}, {"contact_face": "(0001)", "contact_strains_percent": [7.0, -5.6], "area_angstrom2": 35.9, "formula": "C104H16Be64", "electron_barrier_eV": 4.95, "hole_barrier_eV": 0.35, "interface_energy_J_per_m2": 0.85, "rough_electron_barriers_at_the_semiconductors_upper_and_lower_faces_from_the_field_in_its_middle_eV": [4.84, 5.06], "k_mesh": [6, 4, 1], "largest_force_eV_per_angstrom": 0.207, "relaxation_settled": true, "thickest_mixed_layer_angstrom": 0.0, "contact_atoms": 64, "contact_atoms_over_3.6_angstrom_from_the_semiconductors": 64, "structure_from_the_learned_potential": {"lattice_angstrom": [[2.518, 3.561, 0.0], [-7.553, 3.561, 0.0], [-1.917, 1.653, 35.684]], "species": ["Be", "Be", "Be", "Be", "Be", "Be", "Be", "Be", "Be", "Be", "Be", "Be", "Be", "Be", "Be", "Be", "H", "H", "H", "H", "H", "H", "H", "H", "C", "C", "C", "C", "C", "C", "C", "C", "C", "C", "C", "C", "C", "C", "C", "C", "C", "C", "C", "C", "C", "C", "C", "C", "C", "C", "C", "C", "C", "C", "C", "C", "C", "C", "C", "C", "C", "C", "C", "C", "C", "C", "C", "C", "C", "C", "C", "C", "C", "C", "C", "C", "C", "C", "C", "C", "C", "C", "C", "C", "C", "C", "C", "C", "C", "C", "C", "C", "C", "C", "C", "C", "C", "C", "C", "C", "C", "C", "C", "C", "C", "C", "C", "C", "C", "C", "C", "C", "C", "C", "C", "C", "C", "C", "C", "C", "C", "C", "C", "C", "C", "C", "C", "C", "H", "H", "H", "H", "H", "H", "H", "H", "Be", "Be", "Be", "Be", "Be", "Be", "Be", "Be", "Be", "Be", "Be", "Be", "Be", "Be", "Be", "Be", "Be", "Be", "Be", "Be", "Be", "Be", "Be", "Be", "Be", "Be", "Be", "Be", "Be", "Be", "Be", "Be", "Be", "Be", "Be", "Be", "Be", "Be", "Be", "Be", "Be", "Be", "Be", "Be", "Be", "Be", "Be", "Be"], "cartesian_positions_angstrom": [[-0.676, 4.824, -12.727], [-0.99, 0.819, -12.727], [-2.879, 5.271, -12.726], [-4.138, 3.491, -12.726], [-6.34, 3.936, -12.726], [-1.935, 3.045, -12.726], [0.268, 2.6, -12.726], [-5.082, 5.716, -12.726], [-4.118, 2.197, -10.908], [-1.915, 1.75, -10.908], [-0.658, 3.532, -10.908], [-2.86, 3.978, -10.908], [0.287, 1.304, -10.908], [1.545, 3.085, -10.908], [-3.804, 6.202, -10.906], [-5.063, 4.421, -10.907], [-5.031, 6.805, -7.812], [-5.036, 3.245, -7.818], [-6.29, 4.771, -7.812], [-1.259, 4.775, -7.816], [-3.774, 4.772, -7.82], [-1.258, 1.216, -7.81], [-2.514, 3.245, -7.816], [0.007, 3.246, -7.811], [-5.036, 2.657, -6.898], [-5.034, 6.214, -6.894], [-3.777, 1.802, -6.896], [1.261, 1.8, -6.893], [-2.517, 2.658, -6.895], [-3.775, 5.36, -6.899], [0.003, 2.656, -6.892], [-1.258, 1.805, -6.89], [-5.035, 3.568, -5.665], [-7.553, 3.565, -5.662], [-1.257, 4.446, -5.668], [-2.518, 3.567, -5.662], [0.001, 3.564, -5.659], [-3.776, 4.449, -5.667], [-6.295, 4.448, -5.664], [-1.259, 0.886, -5.664], [-3.778, 1.777, -4.407], [-5.033, 2.674, -4.405], [-1.262, 1.78, -4.404], [0.0, 2.667, -4.402], [-5.031, 6.23, -4.404], [-3.772, 5.34, -4.406], [1.263, 1.78, -4.405], [-2.521, 2.67, -4.406], [-5.036, 3.561, -3.147], [-3.777, 4.451, -3.147], [-2.518, 3.561, -3.147], [-1.259, 4.451, -3.147], [-5.036, 7.121, -3.147], [-6.294, 4.451, -3.147], [0.0, 3.561, -3.147], [-1.259, 0.89, -3.147], [-3.777, 5.341, -1.888], [-5.036, 2.67, -1.888], [-1.259, 5.341, -1.888], [-2.518, 2.67, -1.888], [1.259, 1.78, -1.888], [-5.036, 6.231, -1.888], [-1.259, 1.78, -1.888], [0.0, 2.67, -1.888], [-5.036, 3.561, -0.629], [-3.777, 4.451, -0.629], [-2.518, 3.561, -0.629], [-1.259, 4.451, -0.629], [-5.036, 7.121, -0.629], [-6.294, 4.451, -0.629], [0.0, 3.561, -0.629], [-1.259, 0.89, -0.629], [-3.777, 5.341, 0.629], [-5.036, 2.67, 0.629], [-3.777, 1.78, 0.629], [-2.518, 2.67, 0.629], [-6.294, 5.341, 0.629], [-5.036, 6.231, 0.629], [-1.259, 1.78, 0.629], [0.0, 2.67, 0.629], [-5.036, 3.561, 1.888], [-3.777, 4.451, 1.888], [-2.518, 3.561, 1.888], [-1.259, 4.451, 1.888], [-5.036, 7.121, 1.888], [-6.294, 4.451, 1.888], [0.0, 3.561, 1.888], [-1.259, 0.89, 1.888], [-3.777, 5.341, 3.147], [-5.036, 2.67, 3.147], [-3.777, 1.78, 3.147], [-2.518, 2.67, 3.147], [-6.294, 5.341, 3.147], [-5.036, 6.231, 3.147], [-1.259, 1.78, 3.147], [0.0, 2.67, 3.147], [0.002, 3.562, 4.408], [-5.036, 3.563, 4.405], [-6.297, 4.449, 4.404], [-1.258, 4.452, 4.405], [-3.775, 4.45, 4.404], [-1.258, 0.891, 4.404], [-0.002, -0.001, 4.405], [-2.516, 3.563, 4.401], [-5.032, 2.671, 5.662], [-3.772, 5.338, 5.664], [-6.297, 5.341, 5.663], [-1.261, 1.781, 5.663], [-2.519, 2.674, 5.662], [-3.775, 1.778, 5.666], [-0.002, 2.671, 5.666], [-5.034, 6.227, 5.662], [-6.293, 4.446, 6.922], [-5.036, 3.561, 6.924], [-1.259, 4.446, 6.926], [-2.518, 3.564, 6.925], [-3.778, 4.445, 6.924], [0.002, 3.566, 6.923], [-1.256, 0.887, 6.923], [0.001, 0.001, 6.921], [-0.002, 2.653, 8.15], [-5.029, 6.209, 8.148], [1.26, 1.802, 8.146], [-3.776, 1.796, 8.156], [-5.031, 2.655, 8.157], [-3.769, 5.357, 8.153], [-2.523, 2.657, 8.157], [-1.265, 1.802, 8.152], [-0.005, 3.241, 9.07], [-5.028, 3.244, 9.077], [-3.768, 4.764, 9.07], [-1.254, 4.764, 9.073], [-6.292, 4.772, 9.064], [-5.029, 6.805, 9.063], [-2.522, 3.251, 9.072], [-1.266, 1.206, 9.068], [0.557, 3.815, 12.202], [-1.646, 4.257, 12.203], [-0.703, 2.035, 12.203], [-2.907, 2.478, 12.204], [-4.794, 6.931, 12.204], [-3.85, 4.704, 12.204], [-5.11, 2.924, 12.204], [-6.053, 5.151, 12.204], [-0.369, 4.743, 14.026], [-2.571, 5.189, 14.026], [-0.684, 0.739, 14.027], [0.575, 2.52, 14.026], [-4.774, 5.636, 14.027], [-1.628, 2.964, 14.027], [-3.831, 3.41, 14.027], [-6.034, 3.855, 14.028], [-0.699, 2.038, 15.819], [0.56, 3.819, 15.819], [-1.643, 4.263, 15.819], [-3.846, 4.709, 15.819], [-6.049, 5.154, 15.819], [-2.902, 2.483, 15.819], [-5.105, 2.928, 15.819], [-4.79, 6.934, 15.82], [-1.632, 2.957, 17.6], [-0.373, 4.737, 17.6], [-2.576, 5.182, 17.6], [-4.779, 5.628, 17.6], [0.571, 2.512, 17.6], [-3.835, 3.402, 17.6], [-6.038, 3.847, 17.601], [-0.688, 0.732, 17.6], [-0.696, 2.034, 19.381], [0.563, 3.814, 19.381], [-1.641, 4.259, 19.381], [-3.844, 4.704, 19.381], [-6.046, 5.15, 19.381], [-2.9, 2.479, 19.381], [-5.102, 2.924, 19.381], [-4.788, 6.93, 19.381], [-1.629, 2.952, 21.163], [-0.37, 4.732, 21.163], [-2.573, 5.177, 21.163], [-4.776, 5.623, 21.163], [0.574, 2.508, 21.163], [-3.832, 3.397, 21.163], [-6.035, 3.843, 21.163], [-0.685, 0.727, 21.163]]}, "structure_relaxed_in_r2scan": {"lattice_angstrom": [[2.518, 3.561, 0.0], [-7.553, 3.561, 0.0], [-1.918, 1.66, 35.681]], "species": ["Be", "Be", "Be", "Be", "Be", "Be", "Be", "Be", "Be", "Be", "Be", "Be", "Be", "Be", "Be", "Be", "H", "H", "H", "H", "H", "H", "H", "H", "C", "C", "C", "C", "C", "C", "C", "C", "C", "C", "C", "C", "C", "C", "C", "C", "C", "C", "C", "C", "C", "C", "C", "C", "C", "C", "C", "C", "C", "C", "C", "C", "C", "C", "C", "C", "C", "C", "C", "C", "C", "C", "C", "C", "C", "C", "C", "C", "C", "C", "C", "C", "C", "C", "C", "C", "C", "C", "C", "C", "C", "C", "C", "C", "C", "C", "C", "C", "C", "C", "C", "C", "C", "C", "C", "C", "C", "C", "C", "C", "C", "C", "C", "C", "C", "C", "C", "C", "C", "C", "C", "C", "C", "C", "C", "C", "C", "C", "C", "C", "C", "C", "C", "C", "H", "H", "H", "H", "H", "H", "H", "H", "Be", "Be", "Be", "Be", "Be", "Be", "Be", "Be", "Be", "Be", "Be", "Be", "Be", "Be", "Be", "Be", "Be", "Be", "Be", "Be", "Be", "Be", "Be", "Be", "Be", "Be", "Be", "Be", "Be", "Be", "Be", "Be", "Be", "Be", "Be", "Be", "Be", "Be", "Be", "Be", "Be", "Be", "Be", "Be", "Be", "Be", "Be", "Be"], "cartesian_positions_angstrom": [[-0.694, 4.816, -12.691], [-1.009, 0.811, -12.692], [-2.897, 5.262, -12.691], [-4.156, 3.481, -12.692], [-6.359, 3.926, -12.692], [-1.953, 3.036, -12.691], [0.25, 2.591, -12.691], [-5.1, 5.707, -12.691], [-4.09, 2.198, -10.867], [-1.887, 1.753, -10.868], [-0.629, 3.534, -10.868], [-2.832, 3.979, -10.869], [0.316, 1.308, -10.868], [1.574, 3.089, -10.868], [-3.776, 6.205, -10.868], [-5.034, 4.424, -10.869], [-5.04, 6.805, -7.816], [-5.039, 3.244, -7.816], [-6.296, 4.77, -7.814], [-1.259, 4.768, -7.814], [-3.778, 4.768, -7.816], [-1.259, 1.208, -7.816], [-2.52, 3.247, -7.814], [-0.005, 3.244, -7.818], [-5.037, 2.651, -6.899], [-5.039, 6.214, -6.898], [-3.778, 1.8, -6.897], [1.256, 1.801, -6.898], [-2.519, 2.651, -6.899], [-3.78, 5.362, -6.901], [-0.003, 2.653, -6.9], [-1.26, 1.799, -6.899], [-5.036, 3.565, -5.669], [-7.556, 3.566, -5.667], [-1.26, 4.446, -5.668], [-2.52, 3.565, -5.669], [-0.002, 3.564, -5.668], [-3.777, 4.447, -5.672], [-6.295, 4.446, -5.67], [-1.261, 0.887, -5.668], [-3.778, 1.781, -4.407], [-5.036, 2.67, -4.407], [-1.26, 1.782, -4.406], [0.001, 2.669, -4.406], [-5.034, 6.23, -4.406], [-3.777, 5.34, -4.409], [1.259, 1.781, -4.408], [-2.517, 2.671, -4.407], [-5.036, 3.561, -3.147], [-3.777, 4.451, -3.147], [-2.518, 3.561, -3.147], [-1.259, 4.451, -3.147], [-5.036, 7.121, -3.147], [-6.294, 4.451, -3.147], [0.0, 3.561, -3.147], [-1.259, 0.89, -3.147], [-3.777, 5.341, -1.888], [-5.036, 2.67, -1.888], [-1.259, 5.341, -1.888], [-2.518, 2.67, -1.888], [1.259, 1.78, -1.888], [-5.036, 6.231, -1.888], [-1.259, 1.78, -1.888], [0.0, 2.67, -1.888], [-5.036, 3.561, -0.629], [-3.777, 4.451, -0.629], [-2.518, 3.561, -0.629], [-1.259, 4.451, -0.629], [-5.036, 7.121, -0.629], [-6.294, 4.451, -0.629], [0.0, 3.561, -0.629], [-1.259, 0.89, -0.629], [-3.777, 5.341, 0.629], [-5.036, 2.67, 0.629], [-3.777, 1.78, 0.629], [-2.518, 2.67, 0.629], [-6.294, 5.341, 0.629], [-5.036, 6.231, 0.629], [-1.259, 1.78, 0.629], [0.0, 2.67, 0.629], [-5.036, 3.561, 1.888], [-3.777, 4.451, 1.888], [-2.518, 3.561, 1.888], [-1.259, 4.451, 1.888], [-5.036, 7.121, 1.888], [-6.294, 4.451, 1.888], [0.0, 3.561, 1.888], [-1.259, 0.89, 1.888], [-3.777, 5.341, 3.147], [-5.036, 2.67, 3.147], [-3.777, 1.78, 3.147], [-2.518, 2.67, 3.147], [-6.294, 5.341, 3.147], [-5.036, 6.231, 3.147], [-1.259, 1.78, 3.147], [0.0, 2.67, 3.147], [0.004, 3.562, 4.409], [-5.037, 3.563, 4.408], [-6.295, 4.451, 4.407], [-1.254, 4.45, 4.408], [-3.776, 4.45, 4.409], [-1.255, 0.891, 4.408], [-0.0, -0.001, 4.409], [-2.517, 3.564, 4.407], [-5.032, 2.669, 5.666], [-3.776, 5.345, 5.664], [-6.299, 5.34, 5.666], [-1.258, 1.781, 5.667], [-2.515, 2.669, 5.664], [-3.776, 1.781, 5.666], [-0.0, 2.67, 5.666], [-5.038, 6.227, 5.667], [-6.295, 4.444, 6.927], [-5.033, 3.565, 6.928], [-1.259, 4.449, 6.93], [-2.518, 3.564, 6.928], [-3.774, 4.451, 6.927], [-0.002, 3.564, 6.928], [-1.259, 0.886, 6.928], [-0.002, 0.0, 6.928], [0.003, 2.653, 8.162], [-5.036, 6.207, 8.158], [1.259, 1.794, 8.16], [-3.772, 1.805, 8.159], [-5.034, 2.652, 8.162], [-3.776, 5.359, 8.163], [-2.515, 2.657, 8.163], [-1.26, 1.802, 8.158], [0.002, 3.245, 9.079], [-5.034, 3.244, 9.079], [-3.78, 4.768, 9.081], [-1.255, 4.774, 9.076], [-6.29, 4.763, 9.077], [-5.031, 6.796, 9.076], [-2.515, 3.246, 9.081], [-1.265, 1.212, 9.076], [0.534, 3.804, 12.168], [-1.668, 4.249, 12.168], [-0.724, 2.023, 12.167], [-2.927, 2.469, 12.167], [-4.816, 6.92, 12.167], [-3.871, 4.694, 12.166], [-5.13, 2.915, 12.166], [-6.074, 5.139, 12.166], [-0.344, 4.747, 13.991], [-2.547, 5.193, 13.99], [-0.659, 0.741, 13.991], [0.6, 2.522, 13.99], [-4.75, 5.638, 13.99], [-1.603, 2.967, 13.991], [-3.806, 3.412, 13.991], [-6.009, 3.857, 13.991], [-0.699, 2.031, 15.794], [0.559, 3.811, 15.795], [-1.644, 4.256, 15.794], [-3.846, 4.702, 15.794], [-6.049, 5.147, 15.794], [-2.902, 2.476, 15.794], [-5.106, 2.921, 15.794], [-4.791, 6.927, 15.794], [-1.624, 2.958, 17.593], [-0.366, 4.739, 17.593], [-2.568, 5.184, 17.593], [-4.771, 5.629, 17.593], [0.579, 2.513, 17.593], [-3.827, 3.404, 17.593], [-6.03, 3.849, 17.594], [-0.68, 0.733, 17.594], [-0.703, 2.034, 19.387], [0.556, 3.815, 19.387], [-1.647, 4.26, 19.387], [-3.85, 4.705, 19.387], [-6.053, 5.15, 19.387], [-2.906, 2.479, 19.387], [-5.109, 2.924, 19.387], [-4.794, 6.93, 19.387], [-1.628, 2.962, 21.186], [-0.369, 4.742, 21.186], [-2.572, 5.187, 21.186], [-4.775, 5.632, 21.186], [0.576, 2.517, 21.186], [-3.83, 3.407, 21.186], [-6.034, 3.852, 21.186], [-0.683, 0.736, 21.186]]}}], "notes_on_the_results": {"notes": ["at hole barriers under 0.59 eV the Fermi level is inside r²SCAN's own valence band, whose holes may hold the barrier up"]}, "run_times": ["structure search with the learned potential PET-MAD, 6 runs (184 to 260 atoms): 1,453 to 2,255 s each on 16 vCPUs (AMD EPYC).", "r²SCAN relaxation in our DFT code, 3 runs (184 to 260 atoms): 160 to 774 s each on 16 vCPUs (AMD EPYC).", "r²SCAN single point in our DFT code, 3 runs (184 to 260 atoms): 454 to 698 s each on 16 vCPUs (AMD EPYC, Intel Xeon)."]}